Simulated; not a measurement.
{"formula": "Ag2ZnIn2S5", "space_group": "Cm", "property": "point defect", "of": {"defect": "Al on Zn's site"}, "method": {"name": "r²SCAN supercell at one k-point, searched from several starting structures in PBEsol, corrected for its size, and set against HSE06's band edges", "program": "VASP 6.6.1, with our DFT code for the band edges and the permittivity, and pydefect 0.10.1 for the correction", "known_error": "Twenty donors' levels were 0.15 eV from measured ones on average, but the seven deeper than 0.1 eV were 0.4 off and the worst 1.4; formation energies were 0.5 eV off for Schottky and Frenkel pairs, nearly all in halides, and a like calculation of neutral oxygen vacancies was 0.8 eV off."}, "notes": ["Charges from +1 to −1 were calculated, in a supercell of 50 atoms whose images lie 9.9 Å apart. There, at one mean-value k-point, away from Γ, VASP relaxed eleven defect structures with PBEsol, and then, with r²SCAN, the best at each charge that the defect held. A relaxation stops, often at its first step in the second functional, once it is predicted to gain under 4 meV more in the first or 8 meV in the second, and that gain is counted. One that runs out of steps may have up to 50 meV left. The size correction (after Kumagai and Oba) uses a static permittivity of 9.2 to 10.2 by axis.", "Only the nearest neighbours are listed, so longer bonds may be left out.", "The remaining notes are on the crystal's structure and ground state.", "r²SCAN puts Cu's and Ag's filled d levels too high, so such a compound's gap is typically 0.6 to 1.1 eV too narrow, and can close."], "caution": "Some of these results are doubtful; see the notes after them.", "values": {"host_band_gap_eV": 1.24, "stable_charges": [1, 0], "transition_levels": [{"charges": "+1/0", "above_valence_band_eV": 1.22, "below_conduction_band_eV": 0.02, "kind": "shallow donor"}], "formation_energy_with_fermi_level_at_valence_band_top_eV": {"+1": -0.46, "0": 0.76}, "formation_energy_with_fermi_level_in_mid_gap_eV": 0.16, "growth_for_these_energies": {"favours_the_defect": "most", "chemical_potentials_from_elements_at_0_K_eV": {"Al": -2.27, "Zn": -1.28}, "in_equilibrium_with": ["the phases into which the crystal would decompose, in its place", "elemental Ag", "solid ZnS from the Materials Project", "solid AgInS₂ from the Materials Project", "solid AgAlS₂ from the Materials Project", "solid AgIn₅S₈ from the Materials Project"]}}, "structure": {"cell": {"a": 20.972, "b": 3.984, "c": 5.849, "beta": 106.12}, "sites": [["Ag", "2a", 0, 0, 0], ["Ag", "2a", 0.2118, 0, 0.206], ["Zn", "2a", 0.4117, 0, 0.4127], ["In", "2a", 0.6032, 0, 0.6118], ["In", "2a", 0.8092, 0, 0.8003], ["S", "2a", 0.1066, 0, 0.8678], ["S", "2a", 0.3167, 0, 0.067], ["S", "2a", 0.5033, 0, 0.2746], ["S", "2a", 0.7061, 0, 0.4747], ["S", "2a", 0.903, 0, 0.6209]], "relaxed_in": "r²SCAN", "starting_structure": "a calculated one, made by putting other elements into a structure from the Materials Project or the Crystallography Open Database and relaxing it with the learned potential PET-OMat"}, "ground_state": {"method": "r²SCAN", "program": "our DFT code", "energy_above_hull_meV_per_atom": 21, "magnetic_order": "none"}, "notes_on_the_results": {"notes": ["Aligned by the mean electrostatic potential, HSE06's valence-band top lies 0.47 eV below r²SCAN's, and its conduction-band bottom 0.18 eV above r²SCAN's, whose gap is 0.60 eV with the supercell's settings. Unless it is said below, a deep level stays put while those edges move, so its depth changes by that edge's shift.", "The level (+1/0) is shallow: no deeper state of its electron was found by a search that began in PBEsol, and a hydrogen-like model with a calculated band mass of 0.16 free-electron masses binds it by roughly 0.023 eV.", "At a charge of +1, it has 4 S at 2.22 to 2.32 Å, where Zn had 4 S at 2.28 to 2.41 Å.", "These energies put the crystal 21 meV per atom above its competing phases of other formulas, which is within the functional's error, so it is taken as level with them, which narrows the chemical potentials' range or fixes them.", "At a charge of −1 the extra electrons spread widely from each of the search's usual starting structures that settled in PBEsol, whose conduction band lies too low. So four distorted starting structures were relaxed again at a k-point where that band lies 0.42 eV higher. The lowest structure that kept those electrons localised was relaxed in r²SCAN at the usual k-point, and kept them there too.", "With the Fermi level at the valence-band top, the formation energy is 2.85 eV at a charge of −1. By these runs that charge is never stable, and in a larger cell the defect may not keep it.", "With the Fermi level less than 0.46 eV above the valence-band top its energy is below zero, so it would form until it had pushed the Fermi level back."]}, "run_times": {"this_property": ["Our DFT code, r²SCAN single point (10 atoms, 40 k-points): 11 s on 4 vCPUs (Intel Xeon Platinum 8259CL).", "Our DFT code, HSE06 single point (10 atoms, 100 k-points): 4.2 min on 16 vCPUs (AMD EPYC).", "Our DFT code, r²SCAN single point with band energies (10 atoms, 100 k-points, bands at 4 k-points): 17 s on 4 vCPUs (AMD EPYC).", "Our DFT code, r²SCAN DFPT Γ-point phonons, permittivity and Born charges with their ground state (10 atoms, 160 k-points, further k-points of its own for the field's response): 12 min on 4 vCPUs (Intel Xeon Platinum 8124M).", "pydefect, finite-size charge corrections, 15 runs: 2 to 3 s each on 4 vCPUs, summing to 42 s.", "Its runs, timed or not, include those on the perfect crystal, and any on an element, but not those behind its hull of competing phases."]}}